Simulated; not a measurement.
{"property": "capture of carriers at a defect's level", "host": "wurtzite AlN", "formula": "AlN", "space_group": "P6_3mc", "defect": "Y on a site of Al next to a vacancy of Al", "symbol": "Y_Al–v_Al", "level": "(+1/0)", "method": "Every value is calculated by DFT, and not measured, in our plane-wave PAW DFT code. Each is under its method's name: the screened hybrid HSE06; DD-r²SCAN, which is r²SCAN with a share of 1/ε∞ = 0.236 of unscreened exact exchange; the middle-range hybrid HISS; or plain r²SCAN, whose gap is too narrow. The cell has 160 sites, on r²SCAN's lattice, with one mean-value k-point and smooth cutoffs centred on 480 eV (HSE06 and HISS) and 510 eV (DD-r²SCAN and r²SCAN). Each charge's start came from a search of many sites, shapes and spins in r²SCAN and HSE06, on an earlier build, or from further HSE06 relaxations that bettered it. HSE06 relaxed those starts. To find two states that a downhill path joins, one charge's structure is then given the other charge and relaxed. Each method relaxed both states at those spins, and followed each along the line through the minima, with closed shells kept unpolarised. Lower electronic states were searched for at both minima's structures, and not at the other points. The points take a looser SCF tolerance than the default, which moved a test's energy by under 0.2 meV. Where the carrier leaves its orbital on the defect, the difference of the two curves is extended as a straight line. Levels have Kumagai and Oba's correction (Phys. Rev. B 89, 195205), and count from that method's own band edges. The ions beyond the cell are added, as a second vibration that a point charge displaces, to the relaxation energies, Huang–Rhys factors, light, barriers and cross-sections. Cross-sections follow Alkauskas, Yan and Van de Walle (Phys. Rev. B 90, 075202), on each method's anharmonic curves. All take HSE06's electron–phonon coupling with the bands within 26 meV of the edge, uncorrected for the cell's charge, and a point charge's Sommerfeld factor at HSE06's harmonic mean mass. That analysis is by our own code. There is no spin–orbit coupling, dispersion term, vibrational entropy or narrowing of the gap by vibrations.", "lab_check": {"result": "This kind missed most of the marks that were set before it was compared with measurements. Only its levels passed. The figures are HSE06's, mostly for Si, Ge and GaN, and no gate oxide or silicon nitride was checked.", "levels": "Passed in HSE06 and DD-r²SCAN, and missed in the other two. 55 of 57 were found, and missed by 0.13 eV on average (10% of the gap), and by up to 0.67. DD-r²SCAN's missed by 0.13, HISS's by 0.18 and r²SCAN's by 0.28. Differences within a host missed by 0.14 eV, which is 90% of their mean size, though those over 0.2 eV had the right sign in 93% of pairs. The only three in oxides (Ga₂O₃ and ZnO) were all about 0.4 eV too shallow (34 to 71% of their depth). HSE06's gaps of GaN and AlN are 8% too narrow, and the other hybrids' 5 to 16% too wide. Oxides' gaps may be further off.", "relaxation_energies": "Missed. 20 were too large by 0.17 eV on average (53% of the measured mean), as an offset and not a factor, and the other hybrids' were larger still. In GaN about 0.07 eV of that comes from how the measured ones are defined. Changes within a host were good to 28%, and those over 0.1 eV had the right sign in 96% of pairs. Ten phonon energies were 37% too low, largely as they leave out the ions beyond the cell.", "light": "Missed. All 16 energies were too low, by 0.45 eV on average (17%; DD-r²SCAN's missed by 12% and HISS's by 11%) and by up to 1.3 in ZnO, though changes over 0.2 eV within a host all had the right sign. Ten widths in GaN were within 11% on average, but their order was unreliable.", "cross_sections": "Missed badly. 30 of 44 got a value. The 16 that release under three times their relaxation energy were off by a median factor of 10, and by up to 10⁵. The other 14 were off by a median factor of about 6,000, and by up to 10¹⁰ or more, nearly all too low, as were all 7 at attractive centres.", "barriers": "Missed. The cross-sections' own had a value for only 11, which missed by 0.02 eV on average, or as much as their size. Of the 16 classical barriers on the curves, 8 were under 0.1 eV, and the rest were 0.12 to 2.3 eV. So a high barrier or a small cross-section here doesn't show that the real capture is slow."}, "known_error": "A random sample, of 69 levels of 25 defects, was repeated in HSE06 in a cell about twice as large, at one k-point. In gaps over 2 eV the levels moved by 0.3% of the gap on average, the relaxation energies by 1.5% of their mean and the barriers by 5% of theirs. In narrower gaps those were 1.3%, 7% and 27%, the last mostly in a few cases. Cross-sections typically moved under twofold, but at worst by over 10⁵ (in Ge). By the later, fuller set of those repeats, about one in nine distances between the minima, and one in seven Huang–Rhys factors, moved by 10% or more. Searching 26 crossings in all coordinates changed their barriers by about 20% of their mean, and lowered 5 by over 0.1 eV. In a small cell, VASP's HSE06 repeated 172 sums of the two relaxation energies to 0.3% of their mean in the wider gaps, and to 0.5% in the narrower. In one more it ended in another electronic state, and was 55% higher. A barrier that rests on an extended curve is rough. Searching 61 defects again, with three times the random moves, found a lower state at 7 of their 183 stable charges (4%).", "definitions": "Q is the mass-weighted distance along the straight line from the higher charge's minimum (x = 0) to the lower's (x = 1). A charge's relaxation energy is its energy at the other's structure above its own minimum. Its phonon energy is from the cell's curvature along Q about that minimum, and its Huang–Rhys factor counts the phonons in its relaxation. A barrier on the curves is the least classical energy at which the two states meet, with the carrier at its band's edge. Tunnelling or a crossing off the line can make a real activation energy far lower, and a repulsive centre's field adds to it. Marcus's is (released − λ)²/4λ, for the mean relaxation energy λ, where the two are within twofold. A capture is inverted if it releases more than the final charge's relaxation energy. Light's energies are vertical ones, between the level and that band's edge. They're given where they lie in the gap and both charges keep the carrier on the defect, and don't show that it glows. A width is at half height, for a Gaussian. It takes one vibration along the line for all those in the cell, and so is narrower than they would give wherever soft and stiff ones both take part. A cross-section is for direct capture by many phonons alone, into one final structure, and is the coefficient over √(3kT/m), with the density-of-states mass. It leaves out capture through excited or hydrogen-like states, other vibrations, Auger capture and light, so a real one can be far larger. The carrier is taken to be in its band, though many oxides trap holes by themselves. A host's atom between the sites, with an empty site beside it, has sometimes just swung aside by about 1 Å, with its bonds whole. A small v is a vacancy.", "notes_with_values_in_HSE06_unless_they_name_another_method": ["Some of these results are doubtful; see the notes after them."], "band_gap_eV": {"HSE06": 5.59, "DD-r²SCAN": 6.65, "HISS": 6.62, "r²SCAN": 4.91}, "level_above_valence_band_eV": {"HSE06": 0.84, "DD-r²SCAN": 1.42, "HISS": 1.38, "r²SCAN": 0.29}, "distance_between_the_minima_u½Å": {"HSE06": 1.97, "DD-r²SCAN": 2.09, "HISS": 2.4, "r²SCAN": 1.64}, "longest_move_of_an_atom_Å": {"HSE06": 0.2, "DD-r²SCAN": 0.19, "HISS": 0.19, "r²SCAN": 0.18}, "part_of_each_relaxation_energy_from_ions_beyond_the_cell_eV": 0.2, "states": [{"charge": 1, "net_spin_μB": 2, "structure_in_HSE06": "One Y lies on a 4-fold site of Al, with 5 N at 2.14 to 2.85 Å. A 4-fold site of Al is empty, 2.78 Å from the Y.", "relaxation_energy_eV": {"HSE06": 0.75, "DD-r²SCAN": 0.9, "HISS": 0.99, "r²SCAN": 0.46}, "phonon_energy_meV": {"HSE06": 36, "DD-r²SCAN": 37, "HISS": 34, "r²SCAN": 31}, "Huang_Rhys_factor": {"HSE06": 17.0, "DD-r²SCAN": 21.0, "HISS": 25.0, "r²SCAN": 10.0}}, {"charge": 0, "net_spin_μB": 3, "structure_in_HSE06": "One Y lies 0.37 Å from a 4-fold site of Al, with 5 N at 2.15 to 2.61 Å. A 4-fold site of Al is empty, 2.74 Å from the Y.", "relaxation_is_a_rough_one_from_an_extended_curve_in": "DD-r²SCAN and HISS", "relaxation_energy_eV": {"r²SCAN": 0.52}, "phonon_energy_meV": {"HSE06": 33, "DD-r²SCAN": 37, "HISS": 34, "r²SCAN": 31}, "Huang_Rhys_factor": {"HSE06": 12.0, "DD-r²SCAN": 19.0, "HISS": 23.0, "r²SCAN": 12.0}}], "electron_capture": {"reaction": "Y_Al–v_Al(+1) + e⁻ → Y_Al–v_Al(0)", "centre": "attractive", "energy_released_eV": {"HSE06": 4.75, "DD-r²SCAN": 5.23, "HISS": 5.24, "r²SCAN": 4.62}, "barrier_rests_on_an_extended_curve_in": "HSE06, DD-r²SCAN, HISS and r²SCAN", "barrier_on_the_curves_eV": {"HSE06": "over 2.5", "DD-r²SCAN": "over 2.5", "HISS": "over 2.5", "r²SCAN": "over 2.5"}, "Marcus's_barrier_eV": {"HSE06": "over 2.5", "DD-r²SCAN": "over 2.5", "HISS": "over 2.5", "r²SCAN": "over 2.5"}, "emitted_light_eV": {"HSE06": 4.21, "r²SCAN": 4.1}, "its_width_at_0_K_eV": {"r²SCAN": 0.43}, "absorbed_light_that_frees_the_carrier_eV": {"HSE06": 5.5, "DD-r²SCAN": 6.12, "HISS": 6.23}, "no_cross_section": "No usable electron–phonon coupling was obtained."}, "hole_capture": {"reaction": "Y_Al–v_Al(0) + h⁺ → Y_Al–v_Al(+1)", "centre": "neutral", "energy_released_eV": {"HSE06": 0.84, "DD-r²SCAN": 1.42, "HISS": 1.38, "r²SCAN": 0.29}, "barrier_rests_on_an_extended_curve_in": "HSE06 and DD-r²SCAN", "barrier_on_the_curves_eV": {"HSE06": 0.0, "DD-r²SCAN": 0.08, "HISS": 0.04, "r²SCAN": 0.02}, "Marcus's_barrier_eV": {"HSE06": 0.01, "DD-r²SCAN": 0.09, "HISS": 0.05, "r²SCAN": 0.02}, "emitted_light_eV": {"HSE06": 0.09, "DD-r²SCAN": 0.52, "HISS": 0.39}, "absorbed_light_that_frees_the_carrier_eV": {"HSE06": 1.38, "r²SCAN": 0.81}, "no_cross_section": "No usable electron–phonon coupling was obtained."}, "agreement_between_methods": {"the_level_lies": {"in the gap's lower half": "HSE06, DD-r²SCAN, HISS and r²SCAN"}, "the_lower_barrier_on_the_curves_is": {"the hole's": "HSE06, DD-r²SCAN, HISS and r²SCAN"}, "the_electron's_capture_is": {"inverted": "HSE06, DD-r²SCAN, HISS and r²SCAN"}, "the_hole's_capture_is": {"inverted": "HSE06, DD-r²SCAN and HISS", "not inverted": "r²SCAN"}, "range_of_λ_among_the_hybrids_as_percent_of_its_mean": 37}, "atoms_in_HSE06": {"orbital_that_takes_the_carrier": "By Löwdin's projections at x = 0.5 and one k-point, which can make like atoms differ, it has 77% on N5 (mostly p), and 2% on the half of the atoms that is furthest from the defect.", "bonds_and_near_distances_that_change_most_Å_from_+1_to_0": ["N5–Y1 2.850 → 2.605", "N1–N6 3.144 → 3.298", "N3–N1 3.143 → 3.294", "N3–N5 3.566 → 3.467", "N7–Y1 2.240 → 2.315", "Al2–N5 1.917 → 1.869", "N5–Al1 1.915 → 1.867", "Al3–N5 1.943 → 1.896", "N1–Al4 1.864 → 1.823"], "shortest_distances_between_a_vacancy's_neighbours_Å": ["N–N 3.14 → 3.29 (3.07 in the perfect crystal)", "N–N 3.14 → 3.30 (3.07 in the perfect crystal)", "N–N 3.52 → 3.48 (3.07 in the perfect crystal)", "N–N 3.57 → 3.47 (3.11 in the perfect crystal)", "N–N 3.58 → 3.49 (3.11 in the perfect crystal)", "N–N 3.56 → 3.53 (3.11 in the perfect crystal)"], "columns": "atom | place at x = 0, in Å from the defect's middle | move to x = 1, in Å | moments at x = 0 and 1, in μB | Bader charges likewise", "nearest_atoms": ["Y1 | 0.71 -0.41 1.12 | 0.07 -0.04 -0.11 | 0.08 0.03 | 2.02 2.04", "N1 | -1.11 0.65 0.74 | 0.03 -0.01 0.20 | 0.71 0.68 | -1.64 -1.69", "N2 | 2.59 0.54 0.70 | 0.05 0.03 -0.02 | 0.01 0.00 | -2.34 -2.35", "N3 | -2.48 -0.61 -1.79 | 0.01 0.01 0.01 | 0.73 0.71 | -1.74 -1.77", "N4 | 0.84 -2.52 0.70 | 0.00 -0.06 -0.02 | 0.01 0.00 | -2.34 -2.36", "N5 | 1.08 -0.63 -1.70 | -0.10 0.05 0.12 | -0.72 0.16 | -1.75 -2.28", "N6 | -0.71 2.47 -1.79 | -0.01 -0.01 0.01 | 0.73 0.72 | -1.74 -1.77", "N7 | 0.82 -0.47 3.35 | 0.01 0.00 -0.03 | -0.01 0.01 | -2.36 -2.38", "Al1 | 2.54 0.49 -1.15 | -0.04 -0.04 -0.03 | -0.03 0.01 | 2.48 2.48", "Al2 | 0.85 -2.45 -1.15 | 0.01 0.06 -0.03 | -0.03 0.01 | 2.48 2.48", "Al3 | 0.86 -0.49 -3.62 | -0.02 0.01 0.15 | -0.03 0.01 | 2.48 2.48", "Al4 | -0.78 2.36 1.41 | -0.01 0.02 0.00 | 0.03 0.04 | 2.48 2.48", "N8 | 3.99 -0.50 -1.74 | 0.02 0.00 0.00 | -0.04 0.01 | -2.46 -2.48", "N9 | 2.44 -3.22 -1.74 | 0.01 -0.02 0.00 | -0.04 0.01 | -2.46 -2.48"]}, "curves_in_HSE06": {"columns": "x | Q in u½Å | the cell's energy in eV above its own minimum, of Y_Al–v_Al(+1) | of Y_Al–v_Al(0). Brackets mark a point that the curve leaves out, as one charge's electrons are changing their state there or before it, and a dash one that wasn't obtained.", "points": ["-2.09 | -4.13 | 2.599 | (3.900)", "-1.53 | -3.02 | 1.398 | (2.423)", "-1.00 | -1.98 | 0.600 | (1.391)", "-0.49 | -0.97 | 0.144 | (0.723)", "0.00 | 0.00 | 0.000 | (0.343)", "0.25 | 0.49 | 0.036 | 0.213", "0.50 | 0.99 | 0.143 | 0.107", "0.75 | 1.48 | 0.316 | 0.030", "1.00 | 1.97 | 0.550 | 0.000", "1.56 | 3.07 | (1.170) | 0.182", "1.99 | 3.93 | – | 0.627", "2.44 | 4.81 | – | 1.423", "2.89 | 5.70 | – | 2.623"]}, "repeats": {"HSE06_in_72_sites_at_one_k_point": {"note": "A relaxation energy is a rough one, from an extended curve.", "level_above_valence_band_eV": 0.83, "distance_u½Å": 1.79, "relaxation_energies_eV": [0.76, 0.61], "barriers_eV": {"electron": "over 2.5", "hole": 0.0}}, "HSE06_in_320_sites_at_one_k_point": {"note": "A relaxation energy is a rough one, from an extended curve.", "level_above_valence_band_eV": 0.84, "distance_u½Å": 1.97, "relaxation_energies_eV": [0.74, 0.58], "barriers_eV": {"electron": "over 2.5", "hole": 0.0}}, "hole's_barrier_in_HSE06_by_a_search_in_all_coordinates_eV": "0.00, by extrapolation"}, "host_crystal": {"primitive_cell_Å": ["3.1071 0.0000 0.0000", "-1.5536 2.6908 0.0000", "0.0000 0.0000 4.9789"], "supercell_matrix": [[-4, 0, 0], [1, -2, 2], [2, 5, 0]], "nearest_image_Å": 12.4, "means_over_directions_in_r²SCAN": {"optical_permittivity": 4.24, "static_permittivity": 8.23, "mean_longitudinal_optical_phonon_meV": 113}, "masses_of_one_band_and_valley_in_HSE06": {"electron": {"density_of_states": 0.3, "harmonic_mean": 0.3}, "hole": {"density_of_states": 1.6, "harmonic_mean": 0.64}}}, "notes_on_the_results": {"notes_with_values_in_HSE06_unless_they_name_another_method": ["This Y_Al–v_Al(+1) lies 0.47 eV above the lowest that was found at that charge, and so is metastable. The level between the two charges' lowest states is at 1.31 eV from the valence band's edge.", "The search for starts, in HSE06 or r²SCAN, met a state a little under its own lowest Y_Al–v_Al(+1), at this charge or another, in which the host had rearranged further or another defect had formed. That state wasn't taken as a start.", "Y_Al–v_Al(+1) has opposed moments, and may be a broken-symmetry stand-in for its true spin state.", "In the search for starts Y_Al–v_Al(0) had another spin within 0.1 eV, so its spin is undecided.", "In HSE06, DD-r²SCAN, HISS and r²SCAN Y_Al–v_Al(0) changes its electronic state on the way to the conduction band, probably as its remaining hole hops to the carrier's atom. Its curve is extended from before that change."]}, "run_times": ["HSE06 relaxation and search for lower electronic states in our DFT code, 4 runs (159 atoms): 21 to 30 s each on one H100.", "HSE06 in our DFT code: both charges' relaxations, the points of both curves, and the searches for lower electronic states, 3 runs (71 to 319 atoms): 78 to 462 s each on one H100.", "HSE06 relaxation of the perfect supercell, and band edges in the primitive cell, in our DFT code, 3 runs (72 to 320 atoms): 11 to 24 s each on one H200.", "HSE06 electron–phonon couplings with the band edges in our DFT code, 2 runs (159 to 319 atoms): 118 to 354 s each on one H100.", "DD-r²SCAN in our DFT code: both charges' relaxations, the points of both curves, and the searches for lower electronic states (159 atoms): 213 s on one H100.", "DD-r²SCAN relaxation of the perfect supercell, and band edges in the primitive cell, in our DFT code (160 atoms): 17 s on one H200.", "HISS in our DFT code: both charges' relaxations, the points of both curves, and the searches for lower electronic states (159 atoms): 221 s on one H100.", "HISS relaxation of the perfect supercell, and band edges in the primitive cell, in our DFT code (160 atoms): 34 s on one H200.", "r²SCAN in our DFT code: both charges' relaxations, the points of both curves, and the searches for lower electronic states (159 atoms): 912 s on 32 vCPUs (AMD EPYC 9755).", "r²SCAN relaxation of the perfect supercell, and band edges in the primitive cell, in our DFT code (160 atoms): 12 s on one H200.", "HSE06 search for the two states' crossing in all coordinates, in our DFT code (159 atoms): 258 s on one H100.", "two points in the RPA on HSE06's orbitals in our DFT code, in the small cell, 2 runs (71 atoms): 130 to 143 s each on one H100."]}